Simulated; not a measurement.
{"formula": "Ca2InN", "space_group": "R-3m", "property": "relaxed structure and formation energy", "method": {"name": "r²SCAN", "program": "dft", "known_error": "On compounds other than oxides and halides in our tests, it missed measured formation enthalpies by 0.06 eV per atom and volumes by 1.6% on average. Its competing phases and elements may have used any of our builds. Put on one zero, their energies agreed within 0.13 meV per atom in nine of ten, but about one magnetic run in fifty ended in another state."}, "notes": ["A learned potential took the relaxation's first steps, and DFT finished it. No distortion of lower symmetry was looked for, except any that an order of spins or orbitals brings, so the crystal may be unstable against one.", "The hull is built from a list of measured and predicted phases of these elements, in the same method. Most of those were relaxed by a learned potential and then loosely by DFT, which in a few left the potential's cell as it was.", "The states at the Fermi level are averaged over about 0.1 eV.", "The formation energy is relative to fcc Ca, tetragonal In and N₂ molecules."], "values": {"formation_energy_eV_per_atom": -0.78, "energy_above_hull_meV_per_atom": 58, "cohesive_energy_eV_per_atom": 3.62, "band_gap_eV": 0.0, "states_at_fermi_level_per_eV_per_atom": 0.28, "unenhanced_sommerfeld_coefficient_mJ_per_K2_per_mol_of_atoms": 0.66, "density_g_per_cm3": 3.79, "volume_Å3_per_atom": 22.91, "magnetic_order": "none", "dimensions_of_bonding": 3, "is_polar": false, "nearest_neighbours_Å": {"Ca–N": 2.39, "In–In": 3.52}, "neighbours": {"Ca": "3 N at 2.39 Å, 9 Ca (3 at 3.23 and 6 at 3.52 Å) and 3 In at 3.63 Å", "In": "6 In at 3.52 Å and 6 Ca at 3.63 Å [cuboctahedron]", "N": "6 Ca at 2.39 Å [NCa₆ octahedron, angles 85 to 95°]"}, "lowest_mixture_of_other_formulas": [{"formula": "Ca19In8N7", "space_group": "Fm-3m", "share_of_atoms": 0.68, "formation_energy_eV_per_atom": -0.843, "structure_is_from": "the Materials Project"}, {"formula": "CaInN", "space_group": "Cmcm", "share_of_atoms": 0.27, "formation_energy_eV_per_atom": -0.752, "structure_is_from": "our own calculations"}, {"formula": "Ca3N2", "space_group": "Ia-3", "share_of_atoms": 0.05, "formation_energy_eV_per_atom": -0.953, "structure_is_from": "the Materials Project"}], "energy_above_that_mixture_meV_per_atom": 44}, "measured": ["Measured on Ca2InN (Cmcm): Sommerfeld coefficient 1.06 mJ/(K² mol of atoms) (below 1.2 K, from the heat capacity, on a polycrystal).", "Measured on Ca2InN (phase not stated): band gap 0 eV (a metal, no gap).", "Measured on Ca2InN (Cmcm): band gap 0 eV (a metal, no gap).", "Measured on Ca2InN (orthorhombic): density 3.915 g/cm³ (single crystal, 160 K, X-ray density from lattice parameters).", "Measured on Ca2InN (Cmcm): volume 22.16 Å³/atom (diffraction)."], "structure": {"cell": {"a": 3.523, "c": 25.57}, "sites": [["Ca", "6c", 0, 0, 0.2158], ["In", "3a", 0, 0, 0], ["N", "3b", 0, 0, 0.5]], "relaxed_in": "r²SCAN", "before_relaxation": {"source": "a calculated one from the Alexandria database", "space_group": "R-3m", "cell": {"a": 3.554, "c": 25.669}, "sites": [["Ca", "6c", 0, 0, 0.2159], ["In", "3a", 0, 0, 0], ["N", "3b", 0, 0, 0.5]]}}, "notes_on_the_results": {"notes": ["Through its 3 N, Ca shares edges with 3 Ca, and corners with 9 Ca (Ca–N–Ca 95 to 180°). That count leaves out In.", "The crystal lies 58 meV per atom above another structure of this formula, a measured one (COD 1531106) in space group Cmcm. That structure has a formation energy of −0.838 eV per atom and 21.9 Å³ per atom, and is listed with 8 atoms in its primitive cell. On its own mesh of k-points, that structure's gap is zero in r²SCAN.", "No lower state came from starting with parallel or opposed spins.", "It has no gap, as the valence and conduction bands overlap, by at least 0.64 eV."]}, "run_times": {"relaxation_and_ground_state": ["The learned potential PET-MAD, first guess at the structure, which DFT may not use (4 atoms): 9 s on 4 vCPUs (AMD EPYC).", "r²SCAN single point, 6 runs: from 6 s (4 atoms, 100 k-points, spin-polarised) to 11 s (8 atoms, 200 k-points, spin-polarised, light settings) on 4 vCPUs (Intel Xeon), summing to 46 s.", "r²SCAN single point, 2 runs (8 atoms, spin-polarised, light settings): 7 s (200 k-points) and 10 s (216 k-points) on 16 vCPUs (Intel Xeon).", "r²SCAN relaxation, 2 runs (4 atoms, 6 steps): 10 s (256 k-points) and 14 s (512 k-points) on 4 vCPUs (Intel Xeon).", "r²SCAN relaxation (4 atoms, 2,700 k-points, 6 steps): 11 s on 16 vCPUs (AMD EPYC).", "r²SCAN single point with band energies, 3 runs (4 atoms, 578 k-points): from 7 s (bands at 16 k-points) to 16 s (bands at 267 k-points) on 4 vCPUs (Intel Xeon), summing to 31 s.", "r²SCAN single point with band energies (4 atoms, 578 k-points, bands at 1,011 k-points): 7 s on 16 vCPUs (AMD EPYC).", "Together these used 17 vCPU-minutes."]}}